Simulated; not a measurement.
{"formula": "Sr2SnO(PO4)2", "space_group": "C2/c", "property": "lattice thermal conductivity", "of": {"temperature_K": 600}, "method": {"name": "the phonons' Boltzmann equation with three-phonon, four-phonon and isotope scattering, and wave-like tunnelling between branches, on forces from r²SCAN", "program": "The DFT code, phono3py 4.13 and FourPhonon 1.3, with our own scripts for the force constants", "known_error": "In our test of r²SCAN near 300 K on 7 crystals with such strongly damped phonons, it was typically a factor of 1.4 from the measured value, and mostly too low."}, "notes": ["The crystal is taken as perfectly ordered, and any mixing of its elements on one kind of site, as in a solid solution, would usually lower the conductivity, and greatly if their masses differ widely.", "The conductivity is a mean over directions, for the perfect lattice as it is at 0 K, whether or not that survives to this temperature.", "The force constants were fitted to the forces in 70 randomly displaced supercells, with Born charges found by perturbation theory with r²SCAN.", "The strongest bonds set the cubic forces' share, which says little of a loosely held atom.", "The carriers' medians are weighted by the heat that each mode carries, and that of the free path needn't be the product of the other two. These medians follow whichever modes still carry the heat, so more scattering can raise them.", "Branches are counted from the lowest at each wavevector.", "The phonons' mesh has 210 wavevectors, and a listed mode's share of the heat is that of all its equivalent wavevectors together. The modes nearest Γ also stand for the longer waves that the mesh misses, so their shares, and those of the lowest frequencies, depend on the mesh. The four-phonon rates are sampled at random, so the lifetime and share of a mode that is scattered mostly that way can be far off.", "Tunnelling between branches is in the conductivity, and is left out of the shares of the heat and of the medians.", "An element's sites are numbered in the order in which the structure lists them.", "Wavevectors q are in the reciprocal axes of the conventional cell. After ≡ comes the shortest equivalent one.", "The values leave out spin–orbit coupling.", "The remaining notes are on the crystal's structure and ground state.", "The gap in r²SCAN is typically 20 to 30% too narrow, by our tests."], "caution": "Some of these results are doubtful; see the notes after them.", "structure": {"cell": {"a": 7.436, "b": 16.054, "c": 6.966, "beta": 121.38}, "sites": [["Sr", "4e", 0, 0.1251, 0.25], ["Sr", "4e", 0, 0.5398, 0.25], ["Sn", "4c", 0.25, 0.25, 0], ["P", "4e", 0, 0.337, 0.25], ["P", "4e", 0, 0.926, 0.25], ["O", "4e", 0, 0.6973, 0.25], ["O", "8f", 0.1091, 0.1324, 0.9617], ["O", "8f", 0.1113, 0.3923, 0.4586], ["O", "8f", 0.1574, 0.2765, 0.2347], ["O", "8f", 0.1688, 0.0212, 0.7497]], "relaxed_in": "r²SCAN", "starting_structure": "a guess, made by putting other elements into another crystal's structure, and relaxing or resizing it with learned potentials"}, "values": {"conductivity_W_per_m_K": 1.2, "conductivity_by_axis_W_per_m_K": {"a": 1.4, "b": 1.1, "c": 1.2}, "principal_conductivities_W_per_m_K": [1.1, 1.2, 1.4], "isotopically_pure_conductivity_W_per_m_K": 1.2, "conductivity_in_100_nm_grains_W_per_m_K": 1.2, "conductivity_by_axis_within_one_100_nm_grain_W_per_m_K": {"a": 1.3, "b": 1.0, "c": 1.2}, "frequency_below_which_heat_is_carried_in_100_nm_grains_cm-1": {"50%": 86, "90%": 616}, "percent_of_heat_by_the_lowest_three_branches_in_100_nm_grains": 43, "lattice_thermal_diffusivity_mm2_per_s": 0.42, "isochoric_heat_capacity_MJ_per_m3_K": 2.88, "heat_carriers": {"median_free_path_nm": 1.5, "median_speed_km_per_s": 2.2, "median_lifetime_ps": 0.81, "percent_of_heat_capacity_that_carries_half_the_heat": 1.8}, "frequency_below_which_heat_is_carried_cm-1": {"50%": 79, "90%": 575}, "percent_of_heat_by_frequency_cm-1": {"0 to 100": 58, "100 to 200": 17, "200 to 300": 7, "300 to 400": 2, "400 to 500": 2, "500 to 600": 4, "600 to 700": 0, "700 to 800": 3, "800 to 900": 0, "900 to 1000": 2, "over 1000": 4}, "percent_of_heat_by_branch": {"1": 14, "2": 20, "3": 13, "4": 4, "5": 2, "6": 2, "7 to 84": 45}, "modes_that_carry_the_most_heat": [{"branch": 3, "at": "q = (0, 1/3, 0)", "equivalent_wavevectors": 2, "frequency_cm-1": 48, "speed_km_per_s": 6.8, "lifetime_ps": 3.7, "percent_of_heat": 4.7}, {"branch": 3, "at": "q = (0, 0, 1/7)", "equivalent_wavevectors": 2, "frequency_cm-1": 43, "speed_km_per_s": 5.4, "lifetime_ps": 4.4, "percent_of_heat": 4.2}, {"branch": 2, "at": "q = (1/5, 0, −1/7)", "equivalent_wavevectors": 2, "frequency_cm-1": 28, "speed_km_per_s": 3.9, "lifetime_ps": 4.6, "percent_of_heat": 2.6}, {"branch": 2, "at": "q = (0, 0, 1/7)", "equivalent_wavevectors": 2, "frequency_cm-1": 28, "speed_km_per_s": 4.3, "lifetime_ps": 4.2, "percent_of_heat": 2.5}, {"branch": 2, "at": "q = (1/5, 1/3, −1/7)", "equivalent_wavevectors": 4, "frequency_cm-1": 44, "speed_km_per_s": 3.8, "lifetime_ps": 2.8, "percent_of_heat": 2.4}, {"branch": 2, "at": "q = (0, 1/3, 1/7)", "equivalent_wavevectors": 4, "frequency_cm-1": 36, "speed_km_per_s": 3.3, "lifetime_ps": 3.7, "percent_of_heat": 2.2}, {"branch": 2, "at": "q = (1/5, 0, 0)", "equivalent_wavevectors": 2, "frequency_cm-1": 35, "speed_km_per_s": 3.5, "lifetime_ps": 4.8, "percent_of_heat": 2.1}, {"branch": 1, "at": "q = (1/5, 1/3, −1/7)", "equivalent_wavevectors": 4, "frequency_cm-1": 35, "speed_km_per_s": 3.1, "lifetime_ps": 3.2, "percent_of_heat": 1.9}], "heat_capacity_weighted_anharmonic_linewidth_percent_of_frequency": 6.5, "that_linewidth_without_four_phonon_scattering_percent": 4.2, "cubic_forces_at_classical_thermal_displacements_percent_of_harmonic": 19, "four_phonon_percent_of_heat_carrying_phonons_scattering": 28, "tunnelling_percent_of_conductivity": 49}, "ground_state": {"method": "r²SCAN", "program": "dft", "energy_above_hull_meV_per_atom": 0, "magnetic_order": "none"}, "notes_on_the_results": {"notes": ["The direction of the lowest principal value lies along b.", "The conductivity would be 25% higher without four-phonon scattering, and unchanged in the relaxation-time approximation.", "Our own correction for the longest sound waves, which phono3py's mesh samples poorly, gives 7% of the conductivity.", "The grains' walls are taken to scatter every phonon. The conductivity in grains includes 0.59 W/(m K) of tunnelling, which was calculated again with the walls' scattering added to the modes' widths. The values by axis within one grain include tunnelling.", "Tunnelling isn't calculated again for the mean values without four-phonon scattering and with one isotope of each element, but is held at 0.59 W/(m K).", "By the fitted force constants, the lowest optical mode at Γ is 55 cm⁻¹, moving the atoms mostly along c, with 75% of its kinetic energy on Sr (75% on Sr2), 11% on Sn and 11% on O; and the lowest mode of the waves that double the cell, at the zone-boundary point q = (1, 0, 0) ≡ (0, 1, 0), is 37 cm⁻¹, with 73% of its kinetic energy on Sr (43% on Sr1 and 30% on Sr2) and 22% on O (11% on O3). Under 40 cm⁻¹ the fit can be off by tens of cm⁻¹, and can hide a weak instability. A mode can be low because its atoms are heavy, so these shares needn't show which atom is held most loosely.", "At 600 K its phonons are strongly damped. Heat then also shifts their frequencies, which is left out, and can change the value by a third or more.", "A separate calculation of its harmonic spectrum, by frozen waves, found no imaginary mode at its own wavevectors."]}, "run_times": {"this_property": ["Drawing of randomly displaced supercells: 4 s on 4 vCPUs (AMD EPYC).", "r²SCAN single point, 66 runs: from 6 s (112 atoms, 2 k-points) to 29 s (140 atoms, 4 k-points) on 16 vCPUs (AMD EPYC), summing to 16 min.", "r²SCAN single point, 8 runs: from 17 s (84 atoms, 2 k-points) to 23 s (112 atoms, 1 k-point) on 4 vCPUs (AMD EPYC), summing to 2.5 min.", "r²SCAN DFPT permittivity and Born charges with their ground state (28 atoms, 36 k-points, further k-points of its own for the field's response): 16 s on 16 vCPUs (AMD EPYC).", "phono3py and FourPhonon, phonon Boltzmann transport with three-phonon scattering and randomly sampled four-phonon processes, after a fit of force constants to given forces (28 atoms, 210 three-phonon q-points): 9.9 min on 16 vCPUs (AMD EPYC).", "Together these used 7.1 vCPU-hours."]}}